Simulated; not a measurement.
{"formula": "SnSbAs", "space_group": "P3m1", "property": "relaxed structure and formation energy", "method": {"name": "r²SCAN+rVV10", "program": "dft"}, "notes": ["A learned potential took the relaxation's first steps, and DFT finished it. No distortion of lower symmetry was looked for, except any that an order of spins or orbitals brings, so the crystal may be unstable against one.", "The values with spin–orbit coupling rest on a further run, with no atom moved. All the others leave it out.", "The hull is built from a list of measured and predicted phases of these elements, in the same method. Most of those were relaxed by a learned potential and then loosely by DFT, which in a few left the potential's cell as it was.", "The states at the Fermi level are averaged over about 0.1 eV.", "Our list of phases has no other structure of this formula, so none was compared."], "values": {"formation_energy_eV_per_atom": 0.057, "energy_above_hull_meV_per_atom": 120, "cohesive_energy_eV_per_atom": 3.05, "band_gap_eV": 0.0, "states_at_fermi_level_per_eV_per_atom": 0.53, "unenhanced_sommerfeld_coefficient_mJ_per_K2_per_mol_of_atoms": 1.25, "density_g_per_cm3": 6.89, "volume_Å3_per_atom": 25.34, "magnetic_order": "none", "formation_energy_with_spin_orbit_eV_per_atom": 0.058, "band_gap_with_spin_orbit_eV": 0.0, "states_at_fermi_level_with_spin_orbit_per_eV_per_atom": 0.54, "dimensions_of_bonding": 3, "is_polar": true, "nearest_neighbours_Å": {"Sn–As": 2.86, "Sb–As": 2.93}, "neighbours": {"Sn": "3 As at 2.86 Å and 3 Sb at 3.02 Å", "Sb": "3 As at 2.93 Å and 3 Sn at 3.02 Å", "As": "3 Sn at 2.86 Å and 3 Sb at 2.93 Å [AsSn₃Sb₃ octahedron]"}, "lowest_mixture_of_other_formulas": [{"formula": "SnAs", "space_group": "I4mm", "share_of_atoms": 0.667, "formation_energy_eV_per_atom": -0.094, "structure_is_by_analogy": true}, {"formula": "Sb", "share_of_atoms": 0.333}], "energy_above_that_mixture_meV_per_atom": 120}, "structure": {"cell": {"a": 4.122, "c": 5.166}, "sites": [["Sn", "1a", 0, 0, 0], ["Sb", "1b", "1/3", "2/3", 0.3614], ["As", "1c", "2/3", "1/3", 0.6919]], "relaxed_in": "r²SCAN+rVV10", "before_relaxation": {"source": "a calculated one from the Alexandria database", "space_group": "P3m1", "cell": {"a": 4.128, "c": 5.369}, "sites": [["Sn", "1a", 0, 0, 0], ["Sb", "1b", "1/3", "2/3", 0.3734], ["As", "1c", "2/3", "1/3", 0.6888]]}}, "notes_on_the_results": {"notes": ["Through its 3 As, Sn shares edges with 3 Sb, and corners with 6 Sn (Sn–As–Sn 92°) and 3 Sb. Through its 3 As, Sb shares edges with 3 Sn, and corners with 3 Sn and 6 Sb (Sb–As–Sb 89°).", "The formation energy is relative to grey Sn, rhombohedral Sb and grey As.", "No lower state came from starting with parallel or opposed spins."], "on_the_method": {"known_error": "On compounds with a large volume per atom in our tests, it missed measured formation enthalpies by 0.06 eV per atom and volumes by 1.7% on average. Its competing phases and elements may have used any of our builds. Put on one zero, their energies agreed within 0.13 meV per atom in nine of ten, but about one magnetic run in fifty ended in another state."}}, "run_times": {"relaxation_and_ground_state": ["The learned potential PET-MAD, first guess at the structure, which DFT may not use (3 atoms): 7 s on 4 vCPUs (AMD EPYC).", "r²SCAN+rVV10 single point, 7 runs: from 5 s (3 atoms, 525 k-points, light settings) to 22 s (6 atoms, 243 k-points, spin-polarised, light settings) on 4 vCPUs (Intel Xeon), summing to 75 s.", "r²SCAN+rVV10 single point, 2 runs (6 atoms, 288 k-points, spin-polarised, light settings): 12 to 19 s each on 16 vCPUs (Intel Xeon).", "r²SCAN+rVV10 relaxation (3 atoms, 486 k-points, 5 steps): 19 s on 4 vCPUs (Intel Xeon).", "r²SCAN+rVV10 relaxation (3 atoms, 3,328 k-points, 5 steps): 16 s on 16 vCPUs (Intel Xeon).", "r²SCAN+rVV10 single point with band energies (3 atoms, 800 k-points, bands at 330 k-points): 30 s on 4 vCPUs (Intel Xeon).", "r²SCAN+rVV10 single point with density of states (3 atoms, 2,112 k-points): 21 s on 4 vCPUs (Intel Xeon).", "r²SCAN+rVV10+SOC single point with density of states (3 atoms, 2,112 k-points): 29 s on 16 vCPUs (Intel Xeon).", "Together these used 30 vCPU-minutes."]}}